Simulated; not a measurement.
{"material": "amorphous Ta₅₇Hf₄₃ oxide", "family": "amorphous high-κ oxides", "design": {"base": "Ta", "second": "Hf", "second_percent": 43, "third": null, "third_percent": 0, "fourth": null, "fourth_percent": 0, "nitrogen": 0}, "nominal_atomic_percent": {"Hf": 13.09, "O": 69.56, "Ta": 17.35}, "method": "The learned potential PET-MAD-S 1.6 cooled 6 melts of about 101 atoms (starting temperature 4300 to 4500 K) at 95 to 99 K/ps, with its pressure corrected to DFT's, to 45% of their starting temperature, and then to 300 K in a few ps. r²SCAN+rVV10 then relaxed each glass's atoms and volume at 0 K. Springs kept the hot anions from pairing. So fast a quench leaves more disorder than a real glass has, and the composition may really crystallise or unmix. VASP then calculated the cells in r²SCAN+rVV10 at one k-point, without spin. A cell counts as relaxed if no force is over 0.15 eV/Å. A learned potential proposes how the ions follow a strain or a field, and directions in which it slides are pinned. That can leave one cell's modulus a fifth too high. The moduli are Voigt's averages, an upper bound. Neighbours are counted within 1.32 times the cation's usual distance to its three nearest anions, and their means are over the cations. The mean bond length averages each kind of bond's median. The formation energy is from the elements' crystals and molecules, whose runs had their own cutoff and k-meshes, with no correction. The electrons' responses are plain r²SCAN's. The spectrum is of independent electrons on a finer mesh, with the empty bands raised by HSE06's shift. Tauc's line is fitted where α is 30,000 to 200,000 per cm, and no gap is given where it ends well below the cells' lowest transitions. The index is at 633 nm, from ε∞ in a finite field, with that spectrum's dispersion.", "check_against_measurements": {"summary": "Against measurements on dense films and bulk glasses of oxides and oxynitrides, this method's mean error, and its root-mean-square error in a change, were: density 1% low and 5% (45 cases); Young's modulus 18% low and 21% (29 cases); index 1% high and 3% (34 cases); dielectric constant κ 3% low and 37% (76 cases); Tauc gap 13% low and 23% (31 cases, and 1 with no value). Over amorphous materials of all sorts, they were 1% high and 2% for 50 bond lengths, and 1% high and 13% for 53 coordination numbers. No formation energy or thermal conductivity was compared.", "properties": {"density": {"bar": "met", "least_change_taken_as_resolved": "12%"}, "Young's modulus": {"bar": "missed, with an error in a change of 21% (23% among films), against a bar of 11% and 64% for predicting no change", "least_change_taken_as_resolved": "26%"}, "refractive index": {"bar": "missed, with an error in a change of 4.1% among films, against a bar of 3.5% and 19% for predicting no change", "least_change_taken_as_resolved": "7%"}, "dielectric constant κ": {"bar": "missed, with an error in a change of 37% (45% among films), against a bar of 15% and 90% for predicting no change", "least_change_taken_as_resolved": "57%"}, "Tauc gap": {"bar": "missed, with an error in a change of 23%, against a bar of 9% and 39% for predicting no change", "least_change_taken_as_resolved": "26%"}, "mean bond length": {"bar": "missed, with an error in a change of 2.7% among films, against a bar of 2% and 22% for predicting no change", "least_change_taken_as_resolved": "4%"}, "mean coordination number": {"bar": "missed, with an error in a change of 13% (15% among films), against a bar of 10% and 69% for predicting no change", "least_change_taken_as_resolved": "17%"}}}, "density_g_per_cm3": {"mean": 8.219, "standard_error": 0.083, "cells": 6}, "youngs_modulus_gpa": {"mean": 114.504, "standard_error": 5.993, "cells": 6}, "refractive_index": {"mean": 2.075, "standard_error": 0.008, "cells": 4}, "static_dielectric_constant": {"mean": 17.106, "standard_error": 0.203, "cells": 4}, "tauc_gap_ev": {"mean": 4.781, "standard_error": 0.048, "cells": 4}, "mean_coordination": {"mean": 5.951, "standard_error": 0.06, "cells": 6}, "mean_bond_length_angstrom": {"mean": 2.024, "standard_error": 0.002, "cells": 6}, "formation_energy_ev_per_atom": {"mean": -3.297, "standard_error": 0.007, "cells": 6}, "reuss_lower_bound_on_youngs_modulus_gpa": 95.576, "neighbours": {"Hf": {"O": {"number": 6.392, "median_distance_angstrom": 2.103}}, "O": {"Hf": {"number": 1.194, "median_distance_angstrom": 2.103}, "Ta": {"number": 1.409, "median_distance_angstrom": 1.958}}, "Ta": {"O": {"number": 5.623, "median_distance_angstrom": 1.958}}}, "spectrum": {"note": "Near and below the gap it includes the defect states that so fast a quench leaves.", "photon_energy_ev": [3.8, 4.3, 4.8, 5.3, 5.8, 6.3, 6.8, 7.3, 7.8], "epsilon_2": [0.0, 0.0, 0.033, 0.447, 1.545, 3.294, 4.576, 5.02, 5.081]}, "notes_on_the_results": {"remarks": ["HSE06's highest filled and lowest empty levels at Γ, which may be a defect's, lie 4.79, 4.51, 4.81, 4.93 eV apart in the cells. It puts the six levels on each side of the gap 1.08 eV further apart, on average, than r²SCAN does.", "Tauc's line is fitted to the cells' mean r²SCAN spectrum of independent electrons, raised by that much, where α is 30,000 to 200,000 cm⁻¹. α first reaches 10,000 cm⁻¹ at 4.95 eV and 100,000 cm⁻¹ at 5.60 eV.", "The cells' own indices are 2.096, 2.057, 2.066, 2.079, and those cells' mean density is 8.170 g/cm³."]}, "run_times": ["melt and quench on the learned potential PET-MAD-S 1.6 (with VASP's single points, to correct its pressure), 3 runs (102 atoms): 6,448 to 11,644 s each on 4 vCPUs (AMD EPYC).", "r²SCAN+rVV10 relaxation in VASP, 6 runs (98 to 102 atoms): 469 to 3,052 s each on 16 vCPUs (AMD EPYC, Intel Xeon).", "r²SCAN response to a field in VASP, 4 runs (98 to 102 atoms): 1,557 to 2,484 s each on 16 vCPUs (AMD EPYC, Intel Xeon).", "r²SCAN response to a field in VASP (again, by damped steps, as the Born charges had missed their sum rule) (102 atoms): 4,339 s on 16 vCPUs (AMD EPYC).", "r²SCAN+rVV10 force constants in VASP, 4 runs (98 to 102 atoms): 598 to 885 s each on 16 vCPUs (AMD EPYC, Intel Xeon).", "r²SCAN+rVV10 elastic constants in VASP, 6 runs (98 to 102 atoms): 880 to 1,564 s each on 16 vCPUs (AMD EPYC).", "HSE06 levels in VASP, 4 runs (98 to 102 atoms): 168 to 384 s each on 16 vCPUs (AMD EPYC, Intel Xeon).", "r²SCAN optical spectrum in VASP, 4 runs (98 to 102 atoms): 570 to 826 s each on 16 vCPUs (AMD EPYC, Intel Xeon).", "melt and quench on the learned potential PET-MAD-S 1.6, 3 runs (98 to 102 atoms): 4,179 to 4,637 s each on 4 vCPUs (Intel Xeon)."]}